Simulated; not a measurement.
{"formula": "Mn3CoRh2As3", "space_group": "Amm2", "property": "orbital make-up of the electronic states", "method": {"name": "r²SCAN, with Löwdin's projections of the states", "program": "our DFT code", "known_error": "In our tests on 61 crystals, our DFT code and VASP agreed within 0.05 eV on a centre and 1 point on a share nine times in ten, but another choice of orbitals often changes a share by 10 to 60% of itself, and typically moves a centre by 0.1 eV, or by 0.3 for an early metal's d and 0.7 for a metal's p."}, "notes": ["Our DFT code projects the states on free atoms' orbitals, made orthogonal by Löwdin's method, and our own script averages over energy, so counts and shares are approximate.", "A shell's centre is the mean energy of the middle 80% of its filled states, over all its element's atoms, and its marks are the means around their 10% and 90% points. Its count includes its share of the bonds, so a formally empty shell has one too.", "Energies are from the Fermi level, and states are counted down to −12 eV, or −17 for As 4s and As 4p. A shell may have gaps between its marks, so its centre is a mean and needn't be a level. Weight in a distant band can pull a mark far out, and the centre too.", "Densities of states are of both spins, and are converged to about 5%, except beside narrow peaks and in dips. Those at the Fermi level are averaged over about 0.1 eV, so beside a steep edge they take in its tail.", "The rest of the states lies in shells that aren't named, such as most elements' outer s, or in no orbital, as between the atoms. Most metals' empty p shells aren't projected on, so their neighbours' counts and shares take in part of that weight.", "The remaining notes are on the crystal's structure and ground state.", "r²SCAN puts the magnetic metals Cr, Fe and Co too low in energy beside many of their compounds, so one that has been made can seem unstable, most of all where that element is among its competing phases.", "r²SCAN can give a metal moments that are too large, or that the real one lacks, and can choose the wrong order.", "r²SCAN's large moments on Mn made several metals' volumes over 5% too large in our tests."], "values": {"filled_shells": {"Mn 3d": {"electrons_per_atom": 5.5, "centre_eV": -3.35, "lower_mark_eV": -5.2, "upper_mark_eV": -1.4}, "Co 3d": {"electrons_per_atom": 8.0, "centre_eV": -2.05, "lower_mark_eV": -4.3, "upper_mark_eV": -0.8}, "Rh 4d": {"electrons_per_atom": 8.4, "centre_eV": -3.08, "lower_mark_eV": -5.7, "upper_mark_eV": -1.2}, "As 4s": {"electrons_per_atom": 1.6, "centre_eV": -12.71, "lower_mark_eV": -13.5, "upper_mark_eV": -8.0}, "As 4p": {"electrons_per_atom": 3.9, "centre_eV": -5.05, "lower_mark_eV": -7.0, "upper_mark_eV": -1.6}}, "states_at_the_fermi_level_per_eV_per_atom": 0.57, "mean_states_per_eV_per_atom_in_ranges_from_the_fermi_level": {"−1.5 to 0 eV": 0.63, "−0.3 to 0 eV": 0.45, "0 to 0.3 eV": 0.54, "0 to 1.5 eV": 0.64}, "shares_at_the_fermi_level_percent": {"Mn 3d": 29, "Rh 4d": 25, "As 4p": 19, "Co 3d": 18, "As 4s": 2, "the rest": 7}, "states_at_the_fermi_level_per_eV_per_atom_of_its_element": {"Mn 3d": 0.5, "Co 3d": 0.93, "Rh 4d": 0.64, "As 4s": 0.034, "As 4p": 0.32}}, "structure": {"cell": {"a": 3.68, "b": 11.144, "c": 6.345}, "sites": [["Mn", "2a", 0, 0, 0], ["Mn", "4d", 0, 0.2072, 0.3947], ["Co", "2b", 0.5, 0, 0.3356], ["Rh", "4e", 0.5, 0.1292, 0.7241], ["As", "2a", 0, 0, 0.572], ["As", "4e", 0.5, 0.1621, 0.1051]], "relaxed_in": "r²SCAN", "starting_structure": "a calculated one from the Materials Project"}, "ground_state": {"method": "r²SCAN", "program": "our DFT code", "energy_above_hull_meV_per_atom": 15, "magnetic_order": "ferrimagnetic"}, "notes_on_the_results": {"notes": ["Within 1.5 eV of the Fermi level the density of states, per eV and atom and averaged over about 0.1 eV, is highest (1.09) at −1.35 eV. Within 1.5 eV of the Fermi level it is lowest (0.32) at +0.40 eV."]}, "run_times": {"this_property": ["Our DFT code, r²SCAN single point with density of states (9 atoms, 490 k-points, 2,592-point k-mesh for the density of states, spin-polarised): 2.1 min on 16 vCPUs (AMD EPYC)."]}}